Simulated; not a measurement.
{"formula": "CsRbCl2F8", "space_group": "I-4", "property": "relaxed structure and formation energy", "method": {"name": "r²SCAN", "program": "dft", "known_error": "On oxides and halides in our tests, it missed measured formation enthalpies by 0.07 eV per atom and volumes by 1% on average. Its competing phases and elements may have used any of our builds. Put on one zero, their energies agreed within 0.13 meV per atom in nine of ten, but about one magnetic run in fifty ended in another state."}, "notes": ["The hull is built from a list of measured and predicted phases of these elements, in the same method. Most of those were relaxed by a learned potential and then loosely by DFT, which in a few left the potential's cell as it was.", "A label such as Cl1 counts that element's sites, in the structure's order.", "The formation energy is relative to bcc Cs, bcc Rb, Cl₂ molecules and F₂ molecules.", "Our list of phases has no other structure of this formula, so none was compared.", "The gap of a halide in r²SCAN is typically 25 to 35% too narrow, by our tests."], "structure": {"cell": {"a": 6.175, "c": 11.249}, "sites": [["Cs", "2a", 0, 0, 0], ["Rb", "2c", 0, 0.5, 0.25], ["Cl", "2b", 0, 0, 0.5], ["Cl", "2d", 0, 0.5, 0.75], ["F", "8g", 0.0055, 0.294, 0.4942], ["F", "8g", 0.1029, 0.7757, 0.7534]], "relaxed_in": "r²SCAN", "before_relaxation": {"source": "a calculated one from the Alexandria database", "space_group": "I-4", "cell": {"a": 6.276, "c": 11.598}, "sites": [["Cs", "2a", 0, 0, 0], ["Rb", "2c", 0, 0.5, 0.25], ["Cl", "2b", 0, 0, 0.5], ["Cl", "2d", 0, 0.5, 0.75], ["F", "8g", 0.0301, 0.2909, 0.4937], ["F", "8g", 0.1014, 0.7745, 0.7543]]}}, "values": {"formation_energy_eV_per_atom": -1.53, "energy_above_hull_meV_per_atom": 23, "cohesive_energy_eV_per_atom": 2.45, "band_gap_eV": 3.81, "gap_is_direct": false, "least_direct_gap_eV": 3.95, "density_g_per_cm3": 3.42, "volume_Å3_per_atom": 17.87, "magnetic_order": "none", "dimensions_of_bonding": 3, "is_polar": false, "nearest_neighbours_Å": {"Cl–F": 1.82, "Rb–F": 2.82, "Cs–F": 3.16}, "neighbours": {"Cs": "12 F (4 at 3.16, 4 at 3.31 and 4 at 3.37 Å)", "Rb": "8 F (4 at 2.82 and 4 at 3.03 Å)", "Cl1": "4 F at 1.82 Å", "Cl2": "4 F at 1.82 Å", "F1": "1 Cl at 1.82 Å, 1 Rb at 3.03 Å and 2 Cs at 3.31 and 3.37 Å", "F2": "1 Cl at 1.82 Å, 1 Rb at 2.82 Å and 1 Cs at 3.16 Å"}, "lowest_mixture_of_other_formulas": [{"formula": "CsClF4", "space_group": "C2/c", "share_of_atoms": 0.5, "formation_energy_eV_per_atom": -1.559, "structure_is_from": "Alexandria"}, {"formula": "RbClF4", "space_group": "C2/c", "share_of_atoms": 0.5, "formation_energy_eV_per_atom": -1.547, "structure_is_from": "Alexandria"}], "energy_above_that_mixture_meV_per_atom": 23}, "notes_on_the_results": {"notes": ["DFT reaches this structure both by itself and after a learned potential has taken the relaxation's first steps. No distortion of lower symmetry was looked for, except any that an order of spins or orbitals brings, so the crystal may be unstable against one.", "No moments survive from a start with parallel spins.", "The band gap is indirect, from Γ to the zone-boundary point k = (0.5, 0, 0.5). The least direct gap lies at a point near k = (0.47, 0.02, 0.01). Here k is in the reciprocal axes of the conventional cell."]}, "run_times": {"relaxation_and_ground_state": ["The learned potential PET-MAD, first guess at the structure, which DFT may not use (12 atoms): 11 s on 4 vCPUs (Intel Xeon).", "r²SCAN single point, 3 runs (12 atoms): from 17 s (36 k-points, spin-polarised) to 24 s (200 k-points) on 4 vCPUs (Intel Xeon), summing to 60 s.", "r²SCAN relaxation, 2 runs (12 atoms, 5 steps): 14 s (32 k-points) and 20 s (4×4×4 k-mesh) on 4 vCPUs (Intel Xeon).", "r²SCAN single point with band energies, 4 runs (12 atoms, 4×4×4 k-mesh): from 13 s (bands at 7 k-points) to 24 s (bands at 30 k-points) on 4 vCPUs (Intel Xeon), summing to 81 s.", "Together these used 12 vCPU-minutes."]}}